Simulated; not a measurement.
{"formula": "SiP2", "space_group": "Pbam", "property": "phonon spectrum", "method": {"name": "harmonic phonons by finite displacements in r²SCAN+rVV10", "program": "The DFT code for the forces and phonopy 4.13 for the interpolation, with our own scripts for the force constants and sums", "known_error": "In our tests of r²SCAN on insulators without moments, the highest optical frequency at Γ, without any longitudinal shift, was typically 1.3% from the measured one (91 crystals) and the entropy at 298 K 1.2% (62), with nine in ten within about 6 and 4%, but one soft polar mode was 30% too low."}, "notes": ["The force constants are from frozen waves at 12 distinct wavevectors, on a superlattice that is at least 13 Å across.", "The LO–TO splitting is from Born charges and ε∞ found by perturbation theory with r²SCAN.", "The sums over the modes are given whether or not the crystal survives to each temperature, and leave out anharmonicity and thermal expansion.", "An instability between the calculated wavevectors could be missed, as could a weak one to a uniform strain.", "The Debye temperature is that of a Debye spectrum with the same mean frequency, and can lie far from the usual one, which rests on the sound waves.", "The dispersion's lines are in the reciprocal axes of the conventional cell, and run from Γ up to the wave that doubles the primitive cell. A point with * is interpolated, which is least sure for the lowest branches, and can make a real mode imaginary. At ζ = 0 the longitudinal modes have their shift for that direction.", "Wavevectors q are in the reciprocal axes of the conventional cell.", "The remaining notes are on the crystal's structure and ground state.", "The gap in r²SCAN+rVV10 is typically 20 to 30% too narrow, by our tests."], "values": {"has_imaginary_modes": false, "highest_frequency_cm-1": 540, "optical_frequencies_at_gamma_cm-1": [22, 32, 57, 76, 84, 97, 97, 100, 102, 114, 124, 130, 134, 149, 152, 153, 153, 160, 163, 179, 179, 210, 210, 220, 220, 224, 231, 231, 233, 298, 301, 307, 312, 332, 337, 362, 364, 396, 396, 396, 397, 435, 435, 437, 440, 452, 454, 462, 463, 465, 465, 468, 469, 478, 479, 485, 485, 490, 490, 495, 496, 496, 500, 508, 509, 519, 522, 540, 540], "frequencies_at_zone_boundary_cm-1": {"q = (0, 1/2, 0)": [15, 15, 21, 21, 41, 41, 80, 80, 98, 98, 100, 100, 119, 119, 132, 132, 151, 151, 153, 153, 162, 162, 179, 179, 210, 210, 221, 221, 226, 226, 232, 232, 299, 299, 310, 310, 335, 335, 363, 363, 396, 396, 397, 397, 435, 435, 439, 439, 453, 453, 462, 462, 465, 465, 468, 468, 478, 478, 485, 485, 490, 490, 495, 495, 500, 500, 510, 510, 520, 520, 540, 540], "q = (1/2, 1/2, 0)": [34, 34, 56, 56, 67, 67, 73, 73, 78, 78, 80, 80, 131, 131, 133, 133, 148, 148, 151, 151, 173, 173, 173, 173, 208, 208, 209, 209, 231, 231, 234, 234, 302, 302, 305, 305, 350, 350, 351, 351, 396, 396, 397, 397, 437, 437, 438, 438, 456, 456, 456, 456, 466, 466, 466, 466, 488, 488, 488, 488, 493, 493, 494, 494, 501, 501, 504, 504, 531, 531, 532, 532], "q = (1/2, 0, 0)": [35, 35, 54, 54, 67, 67, 73, 73, 77, 77, 81, 81, 128, 128, 136, 136, 148, 148, 151, 151, 173, 173, 173, 173, 207, 207, 210, 210, 229, 229, 236, 236, 302, 302, 305, 305, 348, 348, 353, 353, 396, 396, 397, 397, 436, 436, 438, 438, 455, 455, 457, 457, 466, 466, 466, 466, 487, 487, 488, 488, 492, 492, 496, 496, 499, 499, 506, 506, 531, 531, 533, 533], "q = (0, 0, 1/2)": [130, 133, 135, 137, 137, 139, 141, 141, 142, 145, 152, 154, 160, 171, 185, 188, 197, 201, 214, 218, 220, 225, 229, 229, 237, 240, 240, 240, 241, 241, 242, 245, 321, 322, 325, 326, 344, 347, 360, 362, 382, 382, 383, 384, 387, 388, 389, 390, 444, 444, 450, 453, 456, 456, 458, 460, 465, 466, 468, 468, 469, 469, 470, 472, 477, 478, 483, 484, 499, 499, 528, 530], "q = (0, 1/2, 1/2)": [131, 131, 135, 135, 139, 139, 143, 143, 147, 147, 147, 147, 165, 165, 187, 187, 199, 199, 216, 216, 223, 223, 229, 229, 238, 238, 239, 239, 242, 242, 243, 243, 323, 323, 324, 324, 346, 346, 361, 361, 382, 382, 383, 383, 387, 387, 390, 390, 444, 444, 451, 451, 456, 456, 459, 459, 466, 466, 468, 468, 469, 469, 471, 471, 478, 478, 483, 483, 499, 499, 529, 529], "q = (1/2, 0, 1/2)": [134, 134, 137, 137, 141, 141, 145, 145, 148, 148, 152, 152, 163, 163, 168, 168, 216, 216, 218, 218, 222, 222, 224, 224, 234, 234, 237, 237, 240, 240, 243, 243, 323, 323, 324, 324, 353, 353, 356, 356, 384, 384, 384, 384, 386, 386, 386, 386, 448, 448, 449, 449, 456, 456, 457, 457, 466, 466, 467, 467, 469, 469, 471, 471, 478, 478, 482, 482, 514, 514, 516, 516], "q = (1/2, 1/2, 1/2)": [136, 136, 138, 138, 140, 140, 141, 141, 148, 148, 154, 154, 166, 166, 166, 166, 217, 217, 218, 218, 222, 222, 222, 222, 236, 236, 236, 236, 240, 240, 243, 243, 322, 322, 325, 325, 355, 355, 355, 355, 384, 384, 384, 384, 386, 386, 386, 386, 448, 448, 449, 449, 455, 455, 457, 457, 466, 466, 467, 467, 469, 469, 471, 471, 479, 479, 481, 481, 514, 514, 515, 515]}, "dispersion_cm-1": {"(ζ, 0, 0)": {"ζ = 0": [0, 0, 0, 22, 32, 57, 76, 84, 97, 97, 99, 102, 114, 124, 130, 134, 149, 152, 153, 153, 160, 163, 179, 179, 210, 210, 220, 222, 224, 231, 231, 233, 298, 301, 307, 312, 332, 337, 362, 364, 396, 396, 396, 397, 435, 436, 437, 440, 452, 454, 462, 464, 465, 465, 468, 469, 478, 481, 485, 485, 490, 490, 495, 497, 500, 503, 508, 509, 522, 529, 540, 540], "ζ = 1/4*": [18, 27, 36, 43, 47, 55, 71, 77, 89, 91, 94, 96, 120, 130, 130, 136, 149, 150, 152, 152, 166, 167, 177, 178, 208, 209, 212, 217, 227, 230, 234, 236, 299, 302, 305, 309, 337, 343, 358, 361, 396, 396, 397, 397, 435, 437, 437, 439, 453, 454, 459, 461, 465, 465, 467, 468, 483, 486, 486, 487, 489, 489, 496, 496, 499, 504, 505, 509, 525, 530, 537, 538], "ζ = 1/2": [35, 35, 54, 54, 67, 67, 73, 73, 77, 77, 81, 81, 128, 128, 136, 136, 148, 148, 151, 151, 173, 173, 173, 173, 207, 207, 210, 210, 229, 229, 236, 236, 302, 302, 305, 305, 348, 348, 353, 353, 396, 396, 397, 397, 436, 436, 438, 438, 455, 455, 457, 457, 466, 466, 466, 466, 487, 487, 488, 488, 492, 492, 496, 496, 499, 499, 506, 506, 531, 531, 533, 533]}, "(0, ζ, 0)": {"ζ = 0": [0, 0, 0, 22, 32, 57, 76, 84, 97, 97, 99, 102, 114, 124, 130, 134, 149, 152, 153, 153, 160, 163, 179, 179, 210, 210, 220, 220, 224, 231, 231, 233, 298, 301, 307, 312, 332, 337, 362, 364, 396, 396, 396, 397, 435, 435, 438, 440, 452, 454, 462, 463, 465, 465, 468, 469, 478, 479, 485, 485, 490, 490, 495, 496, 499, 500, 508, 510, 519, 522, 540, 540], "ζ = 1/4*": [8, 12, 19, 20, 31, 53, 77, 83, 98, 98, 99, 101, 115, 122, 131, 134, 150, 152, 153, 153, 160, 163, 179, 179, 210, 210, 220, 221, 224, 230, 231, 233, 298, 300, 308, 311, 333, 337, 362, 364, 396, 396, 397, 397, 435, 435, 439, 440, 453, 453, 462, 463, 465, 465, 468, 468, 478, 479, 485, 485, 490, 490, 495, 495, 499, 500, 509, 510, 519, 521, 540, 540], "ζ = 1/2": [15, 15, 21, 21, 41, 41, 80, 80, 98, 98, 100, 100, 119, 119, 132, 132, 151, 151, 153, 153, 162, 162, 179, 179, 210, 210, 221, 221, 226, 226, 232, 232, 299, 299, 310, 310, 335, 335, 363, 363, 396, 396, 397, 397, 435, 435, 439, 439, 453, 453, 462, 462, 465, 465, 468, 468, 478, 478, 485, 485, 490, 490, 495, 495, 500, 500, 510, 510, 520, 520, 540, 540]}, "(0, 0, ζ)": {"ζ = 0": [0, 0, 0, 22, 32, 57, 76, 84, 97, 97, 99, 102, 114, 124, 130, 134, 149, 152, 153, 153, 160, 163, 179, 179, 210, 210, 220, 220, 224, 231, 231, 233, 298, 301, 307, 312, 332, 337, 362, 364, 396, 396, 396, 397, 435, 435, 437, 440, 452, 454, 462, 463, 465, 466, 468, 469, 478, 479, 485, 485, 490, 495, 496, 497, 500, 507, 508, 509, 519, 522, 540, 540], "ζ = 1/4": [75, 90, 100, 101, 108, 109, 118, 119, 125, 125, 126, 132, 162, 168, 168, 169, 203, 210, 213, 213, 216, 217, 217, 221, 225, 227, 228, 232, 242, 244, 249, 251, 301, 303, 304, 306, 336, 340, 343, 348, 386, 387, 389, 390, 394, 394, 396, 396, 446, 447, 449, 449, 459, 459, 461, 462, 470, 470, 472, 473, 474, 474, 480, 482, 483, 484, 493, 494, 504, 504, 522, 523], "ζ = 1/2": [130, 133, 135, 137, 137, 139, 141, 141, 142, 145, 152, 154, 160, 171, 185, 188, 197, 201, 214, 218, 220, 225, 229, 229, 237, 240, 240, 240, 241, 241, 242, 245, 321, 322, 325, 326, 344, 347, 360, 362, 382, 382, 383, 384, 387, 388, 389, 390, 444, 444, 450, 453, 456, 456, 458, 460, 465, 466, 468, 468, 469, 469, 470, 472, 477, 478, 483, 484, 499, 499, 528, 530]}}, "density_of_states": {"bin_width_cm-1": 40, "percent_of_modes": [1, 3, 6, 11, 6, 15, 3, 5, 6, 9, 2, 20, 11, 2]}, "mean_frequency_cm-1": 315, "mean_frequency_by_element_cm-1": {"Si": 356, "P": 294}, "debye_temperature_of_the_mean_frequency_K": 604, "widest_gap_cm-1": 38, "branch_groups": [{"branches": 32, "range_cm-1": [0, 259], "kinetic_energy_percent": {"P": 71, "Si": 29}}, {"branches": 8, "range_cm-1": [297, 364], "kinetic_energy_percent": {"P": 94}}, {"branches": 32, "range_cm-1": [375, 540], "kinetic_energy_percent": {"P": 55, "Si": 45}}], "zero_point_energy_meV_per_atom": 58.6, "vibrational_free_energy_meV_per_atom": {"50 K": 58, "100 K": 57, "200 K": 47, "298 K": 30, "600 K": -62, "1000 K": -239}, "vibrational_entropy_J_per_K_mol_atoms": {"50 K": 1.3, "100 K": 4.9, "200 K": 13.4, "298 K": 20.7, "600 K": 36.3, "1000 K": 48.6}, "isochoric_heat_capacity_J_per_K_mol_atoms": {"50 K": 2.9, "100 K": 8.2, "200 K": 16.3, "298 K": 20.2, "600 K": 23.6, "1000 K": 24.4}, "isochoric_specific_heat_at_298_K_J_per_g_K": 0.672, "mean_on_site_force_constant_N_per_m": {"Si": 250, "P": 191}, "rms_displacement_along_one_axis_at_298_K_Å": {"Si": 0.098, "P": 0.101}, "rms_displacement_along_one_axis_at_0_K_Å": {"Si": 0.05, "P": 0.051}, "rms_displacement_by_axis_at_298_K_Å": {"Si": {"a": 0.099, "b": 0.112, "c": 0.081}, "P": {"a": 0.104, "b": 0.111, "c": 0.087}}}, "measured": ["Measured on SiP2 (Pa-3): highest zone-centre phonon 485 cm⁻¹ (Raman scattering)."], "structure": {"cell": {"a": 9.917, "b": 14.535, "c": 3.439}, "sites": [["Si", "4g", 0.093, 0.1505, 0], ["Si", "4h", 0.1895, 0.7661, 0.5], ["P", "4g", 0.1709, 0.2959, 0], ["P", "4g", 0.2277, 0.5529, 0], ["P", "4h", 0.0422, 0.8849, 0.5], ["P", "4h", 0.1109, 0.6145, 0.5]], "relaxed_in": "r²SCAN+rVV10", "starting_structure": "a calculated one from the Materials Project"}, "ground_state": {"method": "r²SCAN+rVV10", "program": "dft", "energy_above_hull_meV_per_atom": 23, "magnetic_order": "none"}, "notes_on_the_results": {"notes": ["The optical frequencies at Γ are without the shift of the longitudinal modes, which takes none above the highest.", "The zone's boundary is listed only where a wave doubles the cell. The softest mode there has 68% of its kinetic energy on P and 32% on Si, and moves the atoms mostly along c.", "The remaining notes are on the crystal's structure and ground state.", "The crystal lies 23 meV per atom above another structure of this formula, a measured one (COD 8104412) in space group Pa-3, whose strongest bonds, judged by their lengths, form a three-dimensional network."]}, "run_times": {"this_property": ["r²SCAN+rVV10 single point, 101 runs: from 10 s (24 atoms, 64 k-points) to 45 s (48 atoms, 32 k-points) on 16 vCPUs (AMD EPYC), summing to 45 min.", "r²SCAN+rVV10 single point, 36 runs (96 atoms, 16 k-points): 31 s to 1.8 min each on 16 vCPUs, summing to 34 min.", "r²SCAN DFPT permittivity and Born charges with their ground state (24 atoms, 60 k-points, further k-points of its own for the field's response): 94 s on 16 vCPUs (AMD EPYC).", "phonopy, phonon spectrum and thermal properties from given force constants (24 atoms): 5 s on 4 vCPUs (AMD EPYC).", "phonopy, phonon density of states from given force constants (24 atoms): 2 s on 4 vCPUs (AMD EPYC).", "phonopy, phonon dispersion from given force constants (24 atoms): 1 s on 4 vCPUs (AMD EPYC).", "Together these used 22 vCPU-hours."]}}